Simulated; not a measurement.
{"formula": "NpPtGa5", "space_group": "P4/mmm", "property": "magnetic ground state among collinear orders", "method": {"name": "r²SCAN", "program": "dft", "known_error": "On compounds of Ce, Yb and the actinides in our tests, it told rightly whether a magnet has a net moment or is an antiferromagnet in 29 of 41, and gave moments to 30 of 43 that have no magnetic order."}, "notes": ["The moments are spins alone, and a site's is that within a sphere whose radius is about 0.4 of its atom's shortest bond.", "The values with spin–orbit coupling rest on a further run, with no atom moved and the spins started along c. All the others leave it out. A small change in an actinide's spin doesn't show that the coupling matters little.", "A partly filled 5f shell has several states in r²SCAN, and a calculation can end in one that is up to 0.1 eV per atom above the lowest, with another gap and another ranking of the magnetic orders. In our tests, r²SCAN's volumes for metals with moments on uranium, plutonium or americium ran from 6% too small to 15% too large.", "The moments on neptunium are the spins alone, without the orbital moment, which opposes the spin and is usually as large or larger. The real moments on neptunium, and their order, may be quite different, and in many such metals they vanish.", "The fillings of the 5f orbitals in these states weren't compared, so some of the difference between them may not be a coupling of the spins.", "DFT can miss strong correlation in the 5f bands of neptunium, so the real states at the Fermi level may be quite different.", "r²SCAN can give a metal moments that are too large, or that the real one lacks, and can choose the wrong order."], "caution": "Some of these results are doubtful; see the notes after them.", "values": {"magnetic_order": "antiferromagnetic", "kind_of_order_is_decided_in_this_method": true, "net_moment_μB_per_formula_unit": 0.0, "site_moments_μB": {"Np": [3.44, -3.44], "Pt": [0.04, -0.04]}, "with_spin_orbit": {"sizes_of_spin_moments_μB": {"Np": 3.23}}, "without_it_on_the_same_k_points": {"sizes_of_spin_moments_μB": {"Np": 3.44}}, "list_of_orders_from_another_structure_or_filling": [{"order": "the ground state's order (spins opposed in half of the Np–Np pairs at 4.33 Å and none at 6.87 Å)", "energy_meV_per_magnetic_atom": -236}, {"order": "spins opposed in half of the Np–Np pairs at 4.33 Å and all at 6.87 Å", "energy_meV_per_magnetic_atom": -228}, {"order": "spins opposed in all of the Np–Np pairs at 4.33 Å and all at 6.87 Å", "energy_meV_per_magnetic_atom": -193}, {"order": "spins opposed in all of the Np–Np pairs at 4.33 Å and none at 6.87 Å", "energy_meV_per_magnetic_atom": -169}, {"order": "parallel spins", "energy_meV_per_magnetic_atom": 0}]}, "structure": {"cell": {"a": 4.334, "c": 6.867}, "sites": [["Np", "1a", 0, 0, 0], ["Pt", "1b", 0, 0, 0.5], ["Ga", "1c", 0.5, 0.5, 0], ["Ga", "4i", 0, 0.5, 0.2978]], "relaxed_in": "r²SCAN", "starting_structure": "a calculated one from the Alexandria database"}, "ground_state": {"method": "r²SCAN", "program": "dft", "energy_above_hull_meV_per_atom": 0}, "notes_on_the_results": {"notes": ["By their coarse meshes of k-points, the list's energies can be several meV off.", "Spins are opposed in half of the Np–Np pairs at 4.33 Å and in all at 6.13 Å. The spins form alternating (100) layers, 4.3 Å apart.", "This is the lowest state found from six collinear starts. The list's distances and energies, per Np, are from rougher runs with fewer k-points, on the structure to which parallel spins first relaxed. With the two compared states relaxed and with the full k-points, this state lies 31 meV per Np below parallel spins. The list leaves out further states, from +6.2 up.", "Parallel spins gain 196 meV per Np by a distortion that changes the crystal's symmetry, to which an opposed order led, and the comparison allows for that. Much of that gain may come from another filling of the f orbitals, and not from the atoms' moves.", "The list is from before parallel spins gained 196 meV per Np, so its differences hold much of that gain, and aren't couplings of the spins."]}}